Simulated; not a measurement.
{"series": "The intrinsic stacking fault on (1 1 1) in fcc Ag(1−x)Cu(x)", "what_changes": "the composition", "about": "These values are gathered from the members' own records, and the series may have further members that aren't given here. A pair of members is compared in the methods that have both. The methods disagree on it if two put it in opposite orders, each by more than any stated margin, and it's otherwise too close to tell if one is within that margin. Signs are counted likewise. A percentage is null where the mean size is within the margin. Agreement between methods doesn't show that they're right.", "quantities": [{"quantity": "the fault's energy, in mJ/m²", "methods_and_checks": ["r²SCAN relaxed a member in the DFT code, with plane waves and PAW, and any other functional is a single point on that structure, scaled to its own volume but for HSE06 and TASK. The changes from the pure host missed their check against six measured alloys, of Cu, Ag, Ni and Ge. All fell, as measured, but five fell too far, and the median error was 91% (19 mJ/m²). In Cu that can take the energy below zero, where the measured ones stay positive. The one semiconductor was GeSi, whose measured change is within its own error. Real alloys needn't be random."], "members": [{"member": "x = 0", "r2SCAN": 15.8, "PBEsol": 21.2, "RPBE": 10.4}, {"member": "x = 0.083", "note": "Its 3 quasirandom cells span 0.7 mJ/m².", "r2SCAN": 18.0, "PBEsol": 22.2, "RPBE": 12.3}, {"member": "x = 0.25", "note": "Its 3 quasirandom cells span 2.5 mJ/m².", "r2SCAN": 19.8, "PBEsol": 23.1, "RPBE": 14.0}], "agreement": {"margin": 3.0, "all methods": {"on_each_member's_sign": {"agree": 3, "disagree": 0}, "on_each_pair's_order": {"agree": 0, "disagree": 0, "too_close_to_tell": 3}}, "PBEsol against r2SCAN": {"on_each_member's_sign": {"agree": 3, "disagree": 0}, "on_each_pair's_order": {"agree": 0, "disagree": 0, "too_close_to_tell": 3}, "mean_difference": 4.3, "mean_absolute_difference_as_percent_of_the_mean_size": 24.1, "mean_absolute_difference_in_changes_between_members_as_percent_of_their_mean_size": null}, "RPBE against r2SCAN": {"on_each_member's_sign": {"agree": 3, "disagree": 0}, "on_each_pair's_order": {"agree": 1, "disagree": 0, "too_close_to_tell": 2}, "mean_difference": -5.63, "mean_absolute_difference_as_percent_of_the_mean_size": 31.5, "mean_absolute_difference_in_changes_between_members_as_percent_of_their_mean_size": null}}}]}